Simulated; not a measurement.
{"formula": "MgGa4Sn", "space_group": "P-1", "property": "Mössbauer parameters", "of": {"nucleus": "119Sn"}, "method": {"name": "r²SCAN", "program": "dft", "known_error": "In our tests its isomer shifts missed 27 measured ones by 0.12 mm/s on average, and its splittings were typically a quarter off, and too large for tin(II)."}, "notes": ["The parameters are for atoms at rest. Velocities are for the γ ray of 23.87 keV. The splitting has the sign of eQVzz, for the excited level's tabulated quadrupole moment Q of −132 mb (Stone, IAEA, INDC(NDS)-0833, 2021).", "The isomer shift is against CaSnO₃ or SnO₂, from the density at the nucleus by a straight line that is fitted to the measured shifts of 27 sites. How well it ranks similar crystals hasn't been tested.", "Spin–orbit coupling is left out, which can move the gradients at and beside Sn. In our tests it moved some heavy elements' by next to nothing, and Bi's in Bi₂Se₃ by over half.", "The remaining notes are on the crystal's structure and ground state.", "r²SCAN puts grey tin, the reference for Sn, about 0.1 eV per atom too far below white tin, the metal (against the real difference in Mehl et al., arXiv:2010.07168). So a metal's formation energy can be about 0.1 eV too high for each Sn atom, as our fit to measured intermetallics also finds, with a wide scatter. That changes its energy above the hull only where elemental Sn is a competing phase."], "caution": "The crystal's structure or ground state is in some doubt; see the notes after the results.", "structure": {"cell": {"a": 5.095, "b": 7.177, "c": 8.391, "alpha": 122.97, "beta": 89.58, "gamma": 99.27}, "sites": [["Mg", "2i", 0.1108, 0.4396, 0.1596], ["Ga", "2i", 0.1579, 0.7567, 0.5593], ["Ga", "2i", 0.2351, -0.0194, 0.9247], ["Ga", "2i", 0.352, 0.4561, 0.6096], ["Ga", "2i", 0.412, 0.6615, 0.987], ["Sn", "2i", 0.2689, 0.9689, 0.3577]], "relaxed_in": "r²SCAN", "starting_structure": "a calculated one from the Alexandria database"}, "values": {"sites": {"Sn": {"isomer_shift_mm_per_s": 2.61, "quadrupole_splitting_mm_per_s": 0.62, "Vzz_1e21_V_per_m2": -7.02, "asymmetry": 0.63, "Vzz_axis": "along its bonds to Ga and Mg"}}}, "ground_state": {"method": "r²SCAN", "program": "dft", "energy_above_hull_meV_per_atom": 113, "magnetic_order": "none"}, "notes_on_the_results": {"notes": ["By Löwdin's projections, Sn's valence shell holds 1.48 s and 2.32 p electrons, of which the p orbital along the axis of Vzz holds 0.85 electrons, and the two across it 0.73 each on average. These counts move charge from anions to cations, so they compare only between sites with like neighbours, and to about 0.03 electron. In our tests an imbalance of under 0.2 electron followed the gradient poorly. In a few test crystals an s electron was worth about +3.6 mm/s of shift, and a p electron −0.4.", "The remaining notes are on the crystal's structure and ground state.", "The crystal's relaxation moved far from the starting structure.", "Started from a learned potential's guess instead, DFT relaxes the crystal into another form, with space group P-1 and 20.21 Å³ per atom, which is 5 meV per atom lower, and which the energy above the hull doesn't count."]}, "run_times": {"this_property": ["r²SCAN single point with electric field gradients, 2 runs (12 atoms): 19 s (360 k-points) and 48 s (792 k-points) on 16 vCPUs (AMD EPYC).", "r²SCAN single point (12 atoms, 360 k-points): 30 s on 16 vCPUs (AMD EPYC).", "Together these used 26 vCPU-minutes."]}}